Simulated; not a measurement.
{"fragment": "SiH2F2", "formula": "SiH2F2", "face": "Rh(100)", "about": "Part of a network of reactions for the thermal atomic layer deposition of Rh on itself. The slab was cut from the crystal at rev-vdW-DF2's lattice (a = 3.811 Å), and is 7.6 Å thick, with its lowest 60% of atoms held. In rev-vdW-DF2 its surface energy is 14% above that of the lowest face that was tried, (111). In rev-vdW-DF2's tests of this slab with Cl, CO and an adatom, a finer k-mesh than the energies' moved an energy of adsorption by up to 0.01 eV (0.6%), a wider cell (where the site was the same) by 0.007 eV (0.4%), and more held layers by 0.02 eV (1.1%), where the percentages are of those energies' mean size.", "method": "Plane-wave PAW DFT. rev-vdW-DF2 made the structures and vibrations, from starts that learned potentials proposed, and r²SCAN+rVV10, optB88-vdW and RPBE are single points on those structures. optB88-vdW is close kin to rev-vdW-DF2, so their agreement shows little, and RPBE has no dispersion, so it binds large fragments too weakly. A star marks what is adsorbed. Each fragment is alone in its cell on a clean face, where a film that grows is crowded and rough. Energies are electronic, with no zero-point energy unless they say so. The slab is Rh80, with its lowest 48 atoms held, in a cell of 1.16 nm² by 25 Å, with a dipole correction. Its k-mesh is 2×2 shifted for structures and 3×3 for energies, which are extrapolated from a Gaussian smearing of 0.2 eV. Each energy had a search for lower electronic states. rev-vdW-DF2's also tested for a magnet, and the other methods have spin only where it found one. Free molecules and solids were relaxed in rev-vdW-DF2 too, in cells and meshes of their own, and each method has one cutoff for them and the slab. Atoms count as bonded within 1.22 times the sum of their covalent radii plus 0.1 Å, and hollows of different stacking aren't told apart. Wavenumbers are with the slab held still, so by the reduced mass the stretch of a bond to one of its atoms is too low, by up to about half where that atom is much the lighter.", "search": "The learned potential PET-MAD relaxed 112 starts, which were made by bringing the free molecule down onto the face, so a form that lies behind a barrier isn't among them. It then tried 64 changes to the lowest. Another learned potential relaxed 144 more starts. DFT relaxed 5 of the proposed structures.", "known_errors": ["Against 9 binding energies of H, O and small molecules on Ru, Rh and Ir, derived from measurements, the mean absolute error was 0.33 eV (29% of the mean size) in rev-vdW-DF2, 0.49 (43%) in r²SCAN+rVV10, 0.33 (29%) in optB88-vdW and 0.29 (25%) in RPBE. In rev-vdW-DF2, all of them were too strong. RPBE's error is mostly that of NH₃ and two alkanes, which it binds too weakly or not at all. In rev-vdW-DF2, 7 differences between them of over 0.2 eV (0.61 on average) were 25% off, and 100% had the right sign. So rev-vdW-DF2 missed our pass mark (0.2 eV and 25%, with differences under 50% off and 85% right in sign). Trends between faces are barely tested. No measured case had a halogen, a precursor or a large ligand, or was on Mo or a compound.", "A random 75 early fragments were searched again, about three times as hard and from another seed. In rev-vdW-DF2 that found a state over 0.1 eV lower (3% of a mean formation energy) in 6 of them, by at most 0.8 eV. The larger ones among them had had about 50 to 65 starts on PET-MAD, where later ones have 112."], "first_starts_that_became_something_else_on_PET-MAD": {"SiF2* + 2 H*": 89, "SiHF2* + H*": 19}, "outcome": "No minimum was found in which it stays whole. In rev-vdW-DF2 the lowest of its starts relaxed to SiF2* + 2 H*.", "run_times": ["a search for a fragment's poses with the learned potential PET-MAD (85 atoms): 974 s on 16 vCPUs (AMD EPYC).", "relaxations with a learned potential, and not DFT (85 atoms): 28 s on one shared H100.", "rev-vdW-DF2 relaxation of a slab, 6 runs (80 to 85 atoms): 67 to 1,055 s each on 16 vCPUs (AMD EPYC, Intel Xeon).", "rev-vdW-DF2 single point on a slab, with a search for lower electronic states, 2 runs (80 atoms): 36 to 509 s each on 16 vCPUs (AMD EPYC).", "r²SCAN+rVV10 single point on a slab, with a search for lower electronic states (80 atoms): 157 s on 16 vCPUs (AMD EPYC).", "optB88-vdW single point on a slab, with a search for lower electronic states (80 atoms): 129 s on 16 vCPUs (Intel Xeon).", "RPBE single point on a slab, with a search for lower electronic states (80 atoms): 153 s on 16 vCPUs (Intel Xeon)."]}